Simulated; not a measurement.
{"formula": "Ca2PtO4", "space_group": "Cmmm", "property": "effective masses", "method": {"name": "r²SCAN without spin–orbit coupling or phonons, as the bare bands' conductivity masses, averaged over each edge's carriers at 300 K", "program": "The DFT code and BoltzTraP2 26.3.1", "known_error": "We have no test on the edges of a gap that may lie between d levels, whose masses depend strongly on the functional."}, "notes": ["A carrier's mass is the harmonic mean over directions.", "The distance to the next band is the least at one k-point, among the states within 0.1 eV of the edge.", "Spin–orbit coupling on its heavy atoms can change the masses markedly.", "Coordinates of k are in the reciprocal axes of the conventional cell.", "The remaining notes are on the crystal's structure and ground state.", "In our tests on compounds of Rh, Ir, Pd, Pt or Au with oxygen or a halogen, the gap in r²SCAN was typically 30 to 50% narrower than HSE06's, which may itself be too wide."], "caution": "Some of these results are doubtful; see the notes after them.", "structure": {"cell": {"a": 6.782, "b": 9.212, "c": 3.229}, "sites": [["Ca", "4e", 0.25, 0.25, 0], ["Pt", "2c", 0.5, 0, 0.5], ["O", "4g", 0.3115, 0, 0], ["O", "4j", 0, 0.2759, 0.5]], "relaxed_in": "r²SCAN", "starting_structure": "a calculated one, made by putting other elements into a structure from the Materials Project or the Crystallography Open Database and relaxing it with the learned potential PET-OMat"}, "values": {"electron_mass_mₑ": 1.7, "electron_masses_by_direction_mₑ": {"along c": 1.0, "along a": 2.0, "along b": 3.4}, "electron_density_of_states_mass_mₑ": 4.0, "effective_density_of_conduction_states_at_300_K_per_cm3": 2e+20, "conduction_bottom_at": "near k = (0.44, 0, 0.33)", "distance_to_the_next_conduction_band_eV": 1.05, "hole_mass_mₑ": 1.8, "hole_masses_by_direction_mₑ": {"along b": 1.5, "along c": 1.6, "along a": 3.0}, "hole_density_of_states_mass_mₑ": 2.1, "effective_density_of_valence_states_at_300_K_per_cm3": 7.5e+19, "valence_top_at": "zone-boundary point k = (0, 0, 0.5)", "distance_to_the_next_valence_band_eV": 0.48}, "ground_state": {"method": "r²SCAN", "program": "dft", "energy_above_hull_meV_per_atom": 6, "magnetic_order": "none"}, "notes_on_the_results": {"notes": ["The gap of these bands, 1.69 eV, is well under HSE06's with spin–orbit coupling, 3.17, so their edges may be other states than the real ones, or have other shapes.", "The remaining notes are on the crystal's structure and ground state.", "The crystal lies 6 meV per atom above another structure of this formula, one from OQMD in space group Pbam."]}, "run_times": {"this_property": ["r²SCAN single point with band energies, 6 runs (7 atoms, 96 k-points): from 5 s (bands at 1 k-point) to 11 s (bands at 281 k-points) on 4 vCPUs (AMD EPYC), summing to 50 s.", "BoltzTraP2, band interpolation and Boltzmann transport (7 atoms, 2 bands, 595 irreducible k-points): 6 s on 4 vCPUs (AMD EPYC).", "Together these used 3.7 vCPU-minutes."]}}